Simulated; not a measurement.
{"material": "amorphous LaAlO₃", "defect": "interstitial Na", "method": "These results are calculated by density functional theory, in the hybrid HSE06 unless a key names another functional. The film is modelled by 6 periodic cells, with no surface, which were chosen from 8 for a low energy and a wide gap. First the learned potential PET-MAD-S 1.6 quenched them from the melt at about 60 K/ps, with springs to keep hot anions from pairing. r²SCAN then aged each by keeping whichever of over 100 local disturbances lowered it, and r²SCAN+rVV10 relaxed it to zero stress. Plain r²SCAN then relaxed its atoms once more. Each site is a random hollow of a cell. The film only relaxes about the defect, and isn't melted or annealed with it, so an impurity that was there during growth may be bonded otherwise. The search can move the defect by a bond or more, and to another place at each charge. Our plane-wave PAW DFT code relaxed each charge at fixed volume and spin, first in r²SCAN (500 eV) from distorted starts and from the neighbouring charges' structures, and then in HSE06 (450 eV) from the best of those, at the k-point (¼, ¼, ¼), with Γ too for the band edges. Spin–orbit coupling and zero-point motion are left out. Charged cells have Kumagai and Oba's correction, and vertical levels that of Gake et al., both in our own code, with the film's dielectric constants from perturbation theory in r²SCAN, at Γ in one to three of its cells.", "known_error": "In our tests, mostly on vacancies, H and main-group guests in oxides and nitrides, a site's thermodynamic level in HSE06 moved by 0.05 eV in VASP at the same structures (root mean square), by 0.2 in a cell four times as large, and by 0.2 with 60% more starts, which moved a mean of six sites by 0.1. Most hardly moved, and a few by 1 eV or more. Those starts moved HSE06's vertical levels by 0.4 eV, and formation energies in both HSE06 and r²SCAN by 0.2, apart from two sites in Si₃N₄. Where we compared them, HSE06's gaps of such cells lay from about 1.5 eV under measured ones (SiO₂ and AlN) to about 1 over (Nb₂O₅), so whether a level near an edge is in a real film's gap isn't settled.", "check_against_measurements": "In HSE06, eleven vertical levels in amorphous oxides were 0.9 eV from measured absorption, photoemission and detrapping energies (root mean square), which misses our bar of 0.6, though an absorption also has the attraction that these leave out. The error in a change was 1.2 eV, against 2.1 for predicting none. HSE06's thermodynamic levels in two silicate glasses failed against redox potentials in melts: under 80% of pairs were in order, and changes were worse than predicting none. A melt compensates each charge and these cells don't, and the errors follow the defect's charge, by about 1 eV for each unit.", "definitions": "A level is the Fermi level at which two relaxed charges are equal in energy, whatever barrier lies between them. A vertical level keeps the atoms of its first charge, and has no attraction between electron and hole. Each method's edges are its own highest filled and lowest empty levels of the same cell with nothing added. They can be tail states, and they and the film's own traps can lie on the miscoordinated atoms that a fast quench leaves. U is the level at which a charge gains an electron less that at which it loses one. It is given only at sites where every carrier is on or beside the defect, and the spin on the Na changes in both steps with no bond between anions made or broken, so its mean needn't be the difference of the mean levels. A carrier counts as spread if under about half of it lies in a sphere of 15 atoms' volume. So small a cell can't hold a shallow, hydrogen-like state. A state with no unpaired electron is spin-restricted. Each method has its own state of each charge, which is the lowest that it found, except that one with a spread carrier has to be 0.7 eV lower to count, and one with a carrier trapped elsewhere 0.5 eV. Charges that weren't tried can be lower, as the film itself can trap further carriers. A bond is any contact within 0.45 Å of the covalent radii's sum that no third atom bridges at over 80°. Formation energies have the Fermi level at the method's own valence edge, and exchange atoms with bcc Na. They leave out what the glass itself gained, where undoing the defect shows a gain. If the Na held all the change, its formal valence would be the charge. An atom's spin or share is that in its Voronoi cell.", "charges_tried": ["+1", "0"], "site": "1 of 6", "place_angstrom": [5.43, 4.03, 3.36], "the_host_cells_atoms_by_number_of_bonds_in_r2scan": {"Al": {"4": 18, "5": 3}, "La": {"6": 6, "7": 9, "8": 5, "9": 1}, "O": {"3": 19, "4": 42, "5": 2}}, "structure_before_relaxing_made_from_the_r2scan_host": {"lattice_angstrom": [[11.308, -0.097, 0.206], [-0.097, 11.416, 0.007], [0.204, 0.007, 11.607]], "positions_angstrom": {"Al1": [1.47, 2.74, 6.25], "Al2": [2.61, 8.55, 4.9], "Al3": [5.11, 5.37, 9.05], "Al4": [10.72, 0.56, 5.37], "Al5": [3.9, 3.0, 1.41], "Al6": [9.84, 9.94, 7.42], "Al7": [2.59, 4.5, 3.79], "Al8": [10.85, 7.65, 5.43], "Al9": [9.4, 4.23, 0.49], "Al10": [3.88, 0.74, 11.05], "Al11": [4.68, 2.21, 4.29], "Al12": [1.26, 10.45, 0.66], "Al13": [3.54, 9.13, 10.35], "Al14": [1.08, 6.88, 10.67], "Al15": [7.06, 7.38, 7.76], "Al16": [10.46, 9.15, 10.4], "Al17": [0.74, 9.8, 3.15], "Al18": [0.61, 4.41, 1.35], "Al19": [4.67, 7.02, 3.39], "Al20": [3.34, 0.16, 5.91], "Al21": [7.64, 9.97, 2.11], "La22": [6.93, 4.98, 2.39], "La23": [7.05, 3.17, 10.75], "La24": [7.0, 4.27, 6.32], "La25": [4.63, 10.68, 2.52], "La26": [1.61, 1.46, 2.86], "La27": [2.09, 5.69, 7.29], "La28": [3.55, 5.96, 0.56], "La29": [10.14, 7.19, 1.77], "La30": [7.06, 10.79, 10.01], "La31": [7.03, 7.64, 11.42], "La32": [4.37, 8.85, 7.37], "La33": [9.77, 5.81, 8.59], "La34": [1.37, 3.31, 9.9], "La35": [1.24, 11.2, 8.58], "La36": [10.24, 0.76, 11.65], "La37": [6.98, 11.3, 6.13], "La38": [7.73, 7.98, 4.71], "La39": [4.73, 2.14, 8.08], "La40": [10.33, 4.53, 4.85], "La41": [9.42, 1.89, 8.11], "La42": [8.16, 1.67, 3.16], "O43": [8.83, -0.09, 1.9], "O44": [5.46, 1.11, 10.31], "O45": [1.05, 4.07, 3.05], "O46": [3.28, 5.95, 3.18], "O47": [8.37, 1.33, 10.23], "O48": [6.22, 4.05, 8.69], "O49": [2.42, 3.74, 0.78], "O50": [3.03, 7.37, 6.08], "O51": [0.83, 0.72, 0.96], "O52": [9.27, 3.98, 6.99], "O53": [4.03, 8.61, 3.82], "O54": [9.3, 4.18, 10.26], "O55": [8.14, 8.28, 2.21], "O56": [8.94, 9.78, 10.97], "O57": [5.25, 9.03, 9.96], "O58": [11.01, 3.25, 0.4], "O59": [10.76, 9.21, 8.68], "O60": [0.01, 11.2, 3.86], "O61": [0.2, 9.25, 1.59], "O62": [5.29, 3.91, 0.98], "O63": [2.28, 4.11, 5.46], "O64": [8.03, 6.43, 6.65], "O65": [5.95, 1.5, 3.35], "O66": [5.06, 2.96, 5.77], "O67": [0.86, 5.82, 9.3], "O68": [6.89, 10.2, 3.76], "O69": [5.47, 5.98, 10.64], "O70": [3.55, 4.52, 8.88], "O71": [0.3, 2.2, 5.05], "O72": [9.04, 0.99, 5.26], "O73": [10.21, 4.85, 2.09], "O74": [9.87, 6.86, 4.19], "O75": [2.8, 9.53, 8.83], "O76": [7.05, 1.78, 7.45], "O77": [2.47, 1.4, 6.81], "O78": [3.68, 3.2, 3.19], "O79": [5.31, 6.98, 1.72], "O80": [2.21, 10.49, 2.44], "O81": [11.23, 1.38, 9.61], "O82": [0.78, 3.56, 7.61], "O83": [0.45, 10.33, 10.75], "O84": [5.43, 6.63, 7.86], "O85": [3.59, 0.8, 4.32], "O86": [8.13, 3.95, 4.2], "O87": [8.21, 5.77, 0.66], "O88": [6.28, 10.05, 0.96], "O89": [6.06, 6.34, 4.24], "O90": [0.99, 5.96, 0.57], "O91": [4.71, 11.34, 6.86], "O92": [3.79, 1.29, 1.13], "O93": [8.23, 3.04, 1.16], "O94": [2.86, 1.42, 9.79], "O95": [11.26, 6.31, 6.47], "O96": [3.17, 10.48, 11.45], "O97": [10.81, 7.54, 10.97], "O98": [0.94, 8.45, 4.29], "O99": [9.76, 8.92, 5.99], "O100": [7.98, 7.35, 9.24], "O101": [2.65, 7.69, 10.85], "O102": [6.69, 8.86, 6.8], "O103": [10.95, -0.05, 6.99], "O104": [2.56, 10.01, 5.87], "O105": [8.41, 10.8, 7.94], "Na106": [5.43, 4.03, 3.36]}}, "gap_in_hse06_ev": 5.22, "gap_in_r2scan_ev": 4.06, "levels": [{"charges": "+1/0", "above_valence_edge_in_hse06_ev": 4.4, "below_conduction_edge_in_hse06_ev": 0.82, "above_valence_edge_in_r2scan_ev": 3.59, "notes_on_hse06": ["Here a carrier lies mainly on the film's atoms beyond the defect's first neighbours at charge 0, in a trap that the film has anyway or that the defect made."]}], "states_in_hse06": [{"charge": "+1", "unpaired_electrons": 0, "lowest_of_the_charges_tried_at_fermi_levels": "below 4.40 eV", "formation_energy_in_r2scan_ev": -3.27, "correction_included_in_hse06_ev": 0.2, "bonds_of_the_added_Na": "O at 2.28, O at 2.30, O at 2.40, O at 2.40, O at 2.67 Å", "unpaired_electrons_tried_in_either_method": [0], "starts": {"HSE06": 2, "r²SCAN": 9}, "largest_force_ev_per_angstrom": 0.027, "relaxed_positions_of_atoms_that_moved_over_0.15_angstrom": {"Al11": [4.75, 2.4, 4.3], "Al15": [7.04, 7.26, 7.65], "Al19": [4.68, 7.04, 3.2], "Al20": [3.52, 0.16, 5.87], "La22": [6.87, 4.75, 2.46], "La24": [7.21, 4.0, 6.33], "La27": [1.96, 5.75, 7.37], "La36": [10.26, 0.96, 11.67], "O43": [8.81, -0.06, 1.76], "O52": [9.39, 3.9, 7.08], "O55": [8.14, 8.38, 2.34], "O56": [8.81, 9.54, 10.98], "O64": [7.99, 6.29, 6.55], "O65": [6.16, 2.39, 3.33], "O66": [4.96, 3.22, 5.81], "O68": [6.84, 10.54, 3.65], "O76": [7.07, 1.79, 7.29], "O77": [2.59, 1.41, 6.69], "O79": [5.27, 7.03, 1.56], "O82": [0.95, 3.57, 7.62], "O84": [5.4, 6.54, 7.74], "O85": [3.99, 0.79, 4.3], "O86": [8.36, 3.96, 4.21], "O100": [7.93, 7.21, 9.14], "O104": [2.75, 10.01, 5.8], "Na106": [4.55, 5.58, 5.71]}}, {"charge": "0", "unpaired_electrons": 1, "carriers": "some trapped elsewhere in the film", "lowest_of_the_charges_tried_at_fermi_levels": "above 4.40 eV", "formation_energy_in_r2scan_ev": 0.32, "bonds_of_the_added_Na": "O at 2.29, O at 2.29, O at 2.38, O at 2.39, O at 2.66 Å", "atoms_with_most_spin": [{"atom": "La42", "spin": 0.24, "from_the_added_atom_angstrom": 6.0, "bonds": "O at 2.27, O at 2.29, O at 2.37, O at 2.49, O at 2.60, O at 2.96 Å"}, {"atom": "La26", "spin": 0.22, "from_the_added_atom_angstrom": 5.9, "bonds": "O at 2.17, O at 2.45, O at 2.49, O at 2.60, O at 2.65, O at 2.67, O at 3.01, O at 3.12 Å"}], "other_minima": [{"uncorrected_energy_over_this_in_hse06_ev": 0.15, "unpaired_electrons": 1}], "unpaired_electrons_tried_in_either_method": [1], "starts": {"HSE06": 3, "r²SCAN": 24}, "largest_force_ev_per_angstrom": 0.019, "relaxed_positions_of_atoms_that_moved_over_0.15_angstrom": {"Al1": [1.61, 2.79, 6.24], "Al11": [4.8, 2.41, 4.32], "Al15": [7.04, 7.26, 7.65], "Al19": [4.7, 7.05, 3.19], "Al20": [3.59, 0.15, 5.9], "La22": [6.87, 4.76, 2.47], "La24": [7.23, 4.0, 6.33], "La26": [1.41, 1.52, 2.83], "La27": [1.96, 5.75, 7.38], "La36": [10.26, 1.05, 11.73], "La42": [8.31, 1.62, 3.2], "O43": [8.75, -0.06, 1.73], "O46": [3.42, 5.85, 3.16], "O52": [9.4, 3.89, 7.1], "O53": [3.97, 8.57, 3.67], "O56": [8.78, 9.49, 10.97], "O58": [11.0, 3.39, 0.31], "O64": [7.99, 6.3, 6.56], "O65": [6.2, 2.5, 3.32], "O66": [4.98, 3.26, 5.82], "O68": [6.86, 10.44, 3.7], "O76": [7.05, 1.79, 7.3], "O77": [2.64, 1.42, 6.67], "O78": [3.52, 3.06, 3.23], "O79": [5.27, 7.02, 1.55], "O80": [2.18, 10.62, 2.52], "O82": [1.01, 3.56, 7.65], "O84": [5.4, 6.54, 7.74], "O85": [4.28, 0.73, 4.41], "O86": [8.34, 4.01, 4.22], "O91": [4.8, 11.3, 7.06], "O100": [7.93, 7.21, 9.14], "O104": [2.8, 10.01, 5.79], "Na106": [4.57, 5.6, 5.7]}}]}